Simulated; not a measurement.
{"formula": "CsPaOBr4", "space_group": "C2/m", "property": "spin–orbit splittings at the band edges", "method": {"name": "r²SCAN with spin–orbit coupling", "program": "dft", "known_error": "In our tests on 11 semiconductors with no atom heavier than tellurium, r²SCAN's split-off energies were typically 5% under the measured ones (in Carrier and Wei, arXiv:cond-mat/0403409), while its gaps are usually too narrow, and its spin splittings have had only one test against measurement (Sakano et al., arXiv:1205.3005)."}, "notes": ["The bands, and so the gap, were made self-consistent with spin–orbit coupling, with no atom moved.", "The crystal has an inversion, which with time reversal keeps every level twofold, so no band's spins are split.", "Coordinates of k are in the reciprocal axes of the conventional cell.", "The remaining notes are on the crystal's structure and ground state.", "Few compounds of Pa have been made, so a missing competing phase is likelier than usual.", "Where empty 5f levels set the gap, that in r²SCAN+rVV10 can be far narrower than a hybrid functional's, and we haven't tested it against measurement.", "With spin–orbit coupling a gap in r²SCAN+rVV10 is usually too narrow, so it needn't be nearer the real one than the gap without."], "caution": "The crystal's structure or ground state is in some doubt; see the notes after the results.", "values": {"r²SCAN_gap_without_the_coupling_eV": 2.43, "r²SCAN_gap_with_the_coupling_eV": 2.19, "valence_top_at": "Γ", "conduction_bottom_at": "zone-boundary point k = (0.5, 0.5, 0)", "valence_spin_splitting_meV": 0, "valence_spin_splitting_coefficient_α_eV_Å": 0, "conduction_spin_splitting_meV": 0, "conduction_spin_splitting_coefficient_α_eV_Å": 0}, "structure": {"cell": {"a": 13.282, "b": 4.17, "c": 8.688, "beta": 110.07}, "sites": [["Cs", "2a", 0, 0, 0], ["Pa", "2d", 0, 0.5, 0.5], ["O", "2c", 0, 0, 0.5], ["Br", "4i", 0.3432, 0, 0.1914], ["Br", "4i", 0.3527, 0, 0.658]], "relaxed_in": "r²SCAN+rVV10", "starting_structure": "a guess, made by putting other elements into another crystal's structure, and relaxing or resizing it with learned potentials"}, "ground_state": {"method": "r²SCAN+rVV10", "program": "dft", "energy_above_hull_meV_per_atom": 2, "magnetic_order": "none"}, "notes_on_the_results": {"notes": ["Without the coupling, the conduction edge at the zone-boundary point k = (0.5, 0.5, 0) has three levels within 231 meV. With it, the second pair of levels there lies 310 meV higher than the first, and the third 371 meV higher. The closest fit to one threefold level has a split-off energy of 274 meV. That doesn't count as a value, since they may be unrelated f levels of Pa.", "Without the coupling, the valence edge isn't a threefold level that lies clear of the other bands, so it gets no split-off energy.", "The remaining notes are on the crystal's structure and ground state.", "The crystal's strongest bonds, judged by their lengths, formed layers before its relaxation, and now form a three-dimensional network."]}, "run_times": {"this_property": ["r²SCAN single point, 2 runs (7 atoms): 8 s (48 k-points) and 15 s (200 k-points) on 4 vCPUs (AMD EPYC).", "r²SCAN single point with band energies, 2 runs (7 atoms, 48 k-points): 10 s (bands at 27 k-points) and 13 s (bands at 88 k-points) on 4 vCPUs (AMD EPYC).", "r²SCAN+SOC single point with band energies (7 atoms, 48 k-points, with a search for the band edges over many further k-points): 9 s on 16 vCPUs (AMD EPYC).", "Together these used 5.5 vCPU-minutes."]}}